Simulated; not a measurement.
{"material": "Fm-3m PtSn₂(111) on Fm-3m Rh(111)", "family": "joints between two conductors", "design": {"substrate": "Rh", "film": "PtSn2", "fit": 1}, "method": "One abrupt interface between two stoichiometric slabs in vacuum, at 0 K, with the film strained to the substrate. Indices are on the axes of each space group's standard setting. Each crystal was relaxed beforehand in r²SCAN+rVV10 in VASP. The learned potential PET-MAD ranked its faces and endings, and with D3 chose the arrangement, and but for magnetic metals and some other magnets set the film's thinning and inner displacements and each slab's far face, which DFT holds as they are. r²SCAN+rVV10 in our DFT code (PAW, 480 eV, dipole correction) relaxed up to 6 Å on each side of the interface, and the same atoms of each slab alone, for up to three pairs of endings. The values are those of the pair with the highest work of separation less the cost of its two cuts, which is the potential's less what the bare slabs gain in DFT.", "check_against_measurements": {"summary": "The works were compared with published values for 30 pairs. The 6 pairs of solid elements, whose values rest on estimated surface energies, were 0.27 J/m² off (root mean square), but the 24 of a metal on a carbide, nitride or boride, mostly measured as liquid drops and then raised by 28% (the median by which the solid metals' calculated surface energies exceed their liquids' measured surface tensions), were 1.3 J/m² too high on average, and their differences hardly beat predicting none (1.15 against 1.26 J/m²). The work functions of 41 faces, nearly all of elements, were 0.31 eV off, and 0.11 eV too low on average. Works between other compounds, and the distance, are unchecked. About a fifth of the library was added after this comparison: most of its magnets, ordered alloys and semimetals, every crystal of over 24 atoms, and those with Pr, Nd or a noble gas.", "properties": {"work of separation": {"bar": "missed, with an error in a change of 1.18 J/m², against a bar of 0.45 and 1.44 for predicting no change", "least_change_taken_as_resolved": "1.45 J/m²"}, "contact potential": {"bar": "missed, with an error in a change of 0.41 eV, against a bar of 0.30 and 0.82 for predicting no change", "least_change_taken_as_resolved": "0.45 eV"}}}, "warnings": ["Nothing tests how far the two crystals would react in time, or whether this interface could be grown. Other faces, endings or oxygen contents can give very different values."], "substrate": {"formula": "Rh", "space_group": "Fm-3m", "lattice_lengths_A": [3.795, 3.795, 3.795], "face": "(111)", "cells_in_the_ending": 1, "outer_planes_before_relaxing": "Rh, Rh at 2.2 Å", "bare_work_function_eV": 5.22}, "film": {"formula": "PtSn2", "space_group": "Fm-3m", "lattice_lengths_A": [6.455, 6.455, 6.455], "face": "(111)", "cells_in_the_ending": 1, "outer_planes_before_relaxing": "Sn, Pt at 0.9 Å, Sn at 1.9 Å", "on_the_relaxed_bare_face": "each element's outermost atom lies at a depth of 0.0 Å for Sn and 1.0 Å for Pt", "note": "The lattice lengths are the unstrained crystal's, and the bare levels the strained film's.", "bare_work_function_eV": 4.3}, "fit": "1 cell of PtSn₂(111) on 3 of Rh(111), with [1-10] along [1-21], in 18.7 Å² and 30 atoms; the film is strained by +1.8% and +1.8% in the plane and −2.1% along its normal", "values": {"work_of_separation_J_per_m2": 2.81, "shortest_distance_across_A": 2.63, "contact_potential_eV": -0.92}, "standard_errors": {}, "definitions": {"work_of_separation_J_per_m2": "The energy to part the interface into two relaxed slabs, with the film still strained.", "shortest_distance_across_A": "The shortest distance between an atom of the substrate and one of the film.", "contact_potential_eV": "The film's work function less the substrate's, on the bare faces that join."}, "search": ["the learned potential PET-MAD, with D3's dispersion, relaxed 32 placings, and has a work of separation of 2.88 J/m² for this one", "PtSn₂ ends, before relaxing and in one cell of its face, in Sn, Pt at 0.9 Å, Sn at 1.9 Å"], "other_endings": [], "bonding": "shortest distance across 2.63 Å (Sn–Rh, the film's atom first); contacts within 1.17 times their covalent radii and 0.7 Å of both atoms' shortest: Sn–Rh 16.0 per nm² at 2.63–2.64 Å, Pt–Rh 16.0 per nm² at 3.19–3.21 Å", "structure": {"cell_A": [[0.0, 4.647, 0.0], [-4.025, -2.324, 0.0], [0.0, 0.0, 40.32]], "symbols": "Rh Rh Rh Rh Rh Rh Rh Rh Rh Rh Rh Rh Rh Rh Rh Rh Rh Rh Sn Pt Sn Sn Pt Sn Sn Pt Sn Sn Pt Sn", "substrate_atoms": 18, "positions_from_the_learned_potential_A": [[-1.34, 0.77, 7.41], [-2.68, 1.55, 9.55], [-2.68, 0.0, 11.71], [-1.34, 0.77, 13.91], [-2.68, 1.55, 16.08], [-2.74, 0.03, 18.25], [-2.68, 3.1, 7.41], [-4.02, -0.78, 9.55], [-4.02, -2.32, 11.71], [-2.67, 3.1, 13.91], [-4.02, -0.77, 16.04], [-3.96, -2.27, 18.26], [-4.02, 0.77, 7.41], [-1.34, 3.87, 9.55], [-1.34, 2.33, 11.71], [-4.02, 0.78, 13.91], [-1.33, -0.77, 16.12], [-1.32, 2.26, 18.25], [-2.7, 1.54, 32.91], [-0.01, 1.54, 31.85], [-1.35, 3.86, 31.11], [-0.01, 1.55, 29.15], [-1.35, -0.78, 28.29], [-2.69, 1.55, 27.41], [-1.35, -0.78, 25.53], [-2.69, 1.55, 24.65], [-0.01, 1.54, 23.76], [-2.69, 1.54, 21.92], [-0.0, 1.54, 20.99], [-1.35, -0.78, 20.33]], "relaxed_positions_A": [[-1.34, 0.77, 7.41], [-2.68, 1.55, 9.55], [-2.68, 0.0, 11.71], [-1.34, 0.78, 13.91], [-2.69, 1.56, 16.08], [-2.76, 0.04, 18.25], [-2.68, 3.1, 7.41], [-4.02, -0.78, 9.55], [-4.02, -2.32, 11.71], [-2.67, 3.11, 13.9], [-4.02, -0.77, 16.05], [-3.98, -2.27, 18.27], [-4.02, 0.77, 7.41], [-1.34, 3.87, 9.55], [-1.34, 2.33, 11.71], [-4.03, 0.78, 13.91], [-1.34, -0.77, 16.1], [-1.33, 2.26, 18.26], [-2.7, 1.54, 33.02], [-0.01, 1.54, 31.95], [-1.35, 3.87, 31.22], [-0.01, 1.56, 29.26], [-1.35, -0.77, 28.4], [-2.69, 1.55, 27.52], [-1.35, -0.77, 25.63], [-2.7, 1.55, 24.76], [-0.02, 1.54, 23.83], [-2.69, 1.57, 21.99], [-0.02, 1.56, 21.08], [-1.37, -0.77, 20.33]], "largest_force_eV_per_A": 0.02}, "run_times": ["structure search with the learned potential PET-MAD and D3 (30 atoms): 77 s on 16 vCPUs (Intel Xeon).", "r²SCAN+rVV10 relaxation of a slab in our DFT code, 3 runs (12 to 30 atoms): 28 to 142 s each on 16 vCPUs (AMD EPYC, Intel Xeon).", "r²SCAN+rVV10 single point of a slab in our DFT code, 3 runs (12 to 30 atoms): 10 to 75 s each on 16 vCPUs (AMD EPYC)."]}